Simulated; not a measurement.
{"series": "Ru(tmm)(CO)3* + O* → Ru(CH2C(CH)CH2)(CO)3* + OH* (tmm is trimethylenemethane, C4H6), on the clean faces of conductors", "what_changes": "the face", "about": "These values are gathered from the members' own records, and the series may have further members that aren't given here. A pair of members is compared in the methods that have both. The methods disagree on it if two put it in opposite orders, each by more than any stated margin, and it's otherwise too close to tell if one is within that margin. Signs are counted likewise. A percentage is null where the mean size is within the margin. Agreement between methods doesn't show that they're right.", "quantities": [{"quantity": "the reaction's energy, in eV", "methods_and_checks": ["Plane-wave PAW DFT. rev-vdW-DF2 made the structures and vibrations, from starts that learned potentials proposed, and r²SCAN+rVV10, optB88-vdW and RPBE are single points on those structures. optB88-vdW is close kin to rev-vdW-DF2, so their agreement shows little, and RPBE has no dispersion, so it binds large fragments too weakly. A star marks what is adsorbed. Each fragment is alone in its cell on a clean face, where a film that grows is crowded and rough. Energies are electronic, with no zero-point energy unless they say so. Against 9 binding energies of H, O and small molecules on Ru, Rh and Ir, derived from measurements, the mean absolute error was 0.33 eV (29% of the mean size) in rev-vdW-DF2, 0.49 (43%) in r²SCAN+rVV10, 0.33 (29%) in optB88-vdW and 0.29 (25%) in RPBE. In rev-vdW-DF2, all of them were too strong. RPBE's error is mostly that of NH₃ and two alkanes, which it binds too weakly or not at all. In rev-vdW-DF2, 7 differences between them of over 0.2 eV (0.61 on average) were 25% off, and 100% had the right sign. So rev-vdW-DF2 missed our pass mark (0.2 eV and 25%, with differences under 50% off and 85% right in sign). Trends between faces are barely tested. No measured case had a halogen, a precursor or a large ligand, or was on Mo or a compound. In all 26 whole reactions that were checked against tabulated enthalpies (of metal halides, carbonyls and RuO₄), all four methods put the way from the gaseous precursor to the film too far uphill, by a mean 1.6 to 1.9 eV a molecule (47% to 57% of the mean size). Their spread doesn't show this error, and how it's shared among the steps is unknown."], "members": [{"member": "Ru(0001)", "note": "Ru(CH2C(CH)CH2)(CO)3* has a ligand that touches its Ru only by another atom than the usual C, which is 2.76 Å away.", "rev-vdW-DF2": -0.19, "r²SCAN+rVV10": -0.2, "optB88-vdW": -0.06, "RPBE": 0.09}, {"member": "Ru(10-11)", "rev-vdW-DF2": -0.15, "r²SCAN+rVV10": -0.19, "optB88-vdW": -0.19, "RPBE": -0.08}, {"member": "Ru(10-15)", "rev-vdW-DF2": -0.26, "r²SCAN+rVV10": -0.26, "optB88-vdW": -0.24, "RPBE": -0.36}], "agreement": {"margin": 0.05, "all methods but RPBE": {"on_each_member's_sign": {"agree": 3, "disagree": 0}, "on_each_pair's_order": {"agree": 1, "disagree": 0, "too_close_to_tell": 2}}, "all methods": {"on_each_member's_sign": {"agree": 2, "disagree": 1}, "on_each_pair's_order": {"agree": 1, "disagree": 0, "too_close_to_tell": 2}}, "r²SCAN+rVV10 against rev-vdW-DF2": {"on_each_member's_sign": {"agree": 3, "disagree": 0}, "on_each_pair's_order": {"agree": 2, "disagree": 0, "too_close_to_tell": 1}, "mean_difference": -0.0167, "mean_absolute_difference_as_percent_of_the_mean_size": 8.3, "mean_absolute_difference_in_changes_between_members_as_percent_of_their_mean_size": 36.4}, "optB88-vdW against rev-vdW-DF2": {"on_each_member's_sign": {"agree": 3, "disagree": 0}, "on_each_pair's_order": {"agree": 1, "disagree": 0, "too_close_to_tell": 2}, "mean_difference": 0.0367, "mean_absolute_difference_as_percent_of_the_mean_size": 31.7, "mean_absolute_difference_in_changes_between_members_as_percent_of_their_mean_size": 154.5}, "RPBE against rev-vdW-DF2": {"on_each_member's_sign": {"agree": 2, "disagree": 1}, "on_each_pair's_order": {"agree": 2, "disagree": 0, "too_close_to_tell": 1}, "mean_difference": 0.0833, "mean_absolute_difference_as_percent_of_the_mean_size": 75.0, "mean_absolute_difference_in_changes_between_members_as_percent_of_their_mean_size": 345.5}}}, {"quantity": "the barrier, as the rise from the reactants to the highest of them, the top and the products, in eV", "methods_and_checks": ["Plane-wave PAW DFT. rev-vdW-DF2 made the structures and vibrations, from starts that learned potentials proposed, and r²SCAN+rVV10, optB88-vdW and RPBE are single points on those structures. optB88-vdW is close kin to rev-vdW-DF2, so their agreement shows little, and RPBE has no dispersion, so it binds large fragments too weakly. A star marks what is adsorbed. Each fragment is alone in its cell on a clean face, where a film that grows is crowded and rough. Energies are electronic, with no zero-point energy unless they say so. Against 15 barriers of small molecules on Ru, Rh, Ir and NiAl, derived from measurements (three are those of functionals that match molecular beams, one of them RPBE), the mean absolute error was 0.41 eV (46% of the mean size) in rev-vdW-DF2, 0.50 (55%) in r²SCAN+rVV10, 0.35 (39%) in optB88-vdW and 0.16 (18%) in RPBE. On average rev-vdW-DF2 put the 7 from the gas 0.56 eV (77%) too low, the 5 splittings on the surface 0.29 eV (31%) too low and the 3 recombinations 0.28 eV (22%) too high. In rev-vdW-DF2, 29 differences between them of over 0.2 eV (0.87 on average) were 58% off, and 86% had the right sign. So rev-vdW-DF2 missed our pass mark (0.2 eV and 25%, with differences under 50% off and 85% right in sign). RPBE met it. Trends between faces are barely tested. No measured case had a halogen, a precursor or a large ligand, or was on Mo or a silicide. In all 26 whole reactions that were checked against tabulated enthalpies (of metal halides, carbonyls and RuO₄), all four methods put the way from the gaseous precursor to the film too far uphill, by a mean 1.6 to 1.9 eV a molecule (47% to 57% of the mean size). Their spread doesn't show this error, and how it's shared among the steps is unknown."], "members": [{"member": "Ru(0001)", "note": "Ru(CH2C(CH)CH2)(CO)3* has a ligand that touches its Ru only by another atom than the usual C, which is 2.76 Å away.", "rev-vdW-DF2": 1.5, "r²SCAN+rVV10": 1.6, "optB88-vdW": 1.6, "RPBE": 1.65}, {"member": "Ru(10-11)", "rev-vdW-DF2": 1.35, "r²SCAN+rVV10": 1.4, "optB88-vdW": 1.43, "RPBE": 1.43}, {"member": "Ru(10-15)", "note": "On the lowest proposed path DFT couldn't converge this step's saddle, so the barrier is only an estimate, which may be too high or too low. ", "r²SCAN+rVV10": 1.68, "optB88-vdW": 1.8, "RPBE": 1.97}]}]}